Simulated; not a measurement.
{"title": "A matched pair for the selective deposition of Ru: Ru(EtCp)₂, with HCOOH as the inhibitor, on TiN(100) and on Si₃N₄", "precursor": "Ru(EtCp)₂ [bis(ethylcyclopentadienyl)ruthenium]", "inhibitor": "HCOOH [formic acid]", "co-reactant": "H₂ [hydrogen]", "series": ["Selective deposition: Ru(EtCp)₂ [bis(ethylcyclopentadienyl)ruthenium], after each inhibitor, on two surfaces. The first is bare TiN(100), and the second is amorphous Si₃N₄ with 4.3 NH₂ and 4.3 NH per nm²"], "method": "Plane-wave PAW DFT, on periodic slabs. Learned potentials quenched any glass and proposed the poses and paths, and r²SCAN+rVV10 refined the lowest, so it gives the structures, bond lengths and charges. The other functionals' energies are single points on those structures, with hybrids only where the slab has a gap. A lower pose or path may exist, and only a few sorts of first reaction were searched. On a layer those were up to three sorts at what is left of the surface, and one attack on the inhibitor.", "known_errors": "Such calculations failed our test of whether they predict a measured selectivity. A kinetic rule, which we fixed beforehand, turned their energies into a call of growth on one surface, on the other, or with no selectivity. It was right for 22 of 50 published cases (44%), where always saying “no selectivity” is right for 25. Of the 25 selective cases it got 6 and had 3 backwards, and it called 9 of the other 25 selective. Where all the functionals agreed it was right for 19 of 38. On 24 further cases it got 11, as does that same guess. This tests the slabs, the energies and that rule together, and says nothing of any one energy's accuracy. The simpler comparisons of rates that are given here weren't tested themselves, and neither they nor the methods' agreement should be read as a forecast of whether or where a film grows. Each surface is one small, ideal patch, which is taken to stay as it is. A rate is that of the most reactive site that was found, however scarce, so a face with few such sites can seem as reactive as one with many. Steps, grain boundaries, dirt, later reactions, the precursor's decomposition in the gas and the growth of nuclei are left out, so a ratio of first steps' rates isn't a film's selectivity. This method's transition states missed our check against measurements: r²SCAN+rVV10 put 18 of 19, mostly of small molecules on silicon and metals, lower against the gas than experiments do, and was off by 0.38 eV on average (76% of their mean size, or 3.7 decades in a rate at 250 °C), and rev-vdW-DF2 by 0.30 eV (59%). A second check judged r²SCAN+rVV10's mean errors by pass marks that we fixed beforehand. Its measurements are mostly of small molecules, and its desorptions mostly of weakly bound ones, near 200 K. The 55 free-energy barriers to desorption from metals were 22% off, mostly too high, which passes, but is no better than guessing one value for all (rev-vdW-DF2 was 30% off, mostly too low, and misses). Without Au and Ag r²SCAN+rVV10's error is 32%, which would miss. The 31 on bare oxides and graphite were 18% off, which passes (rev-vdW-DF2 was 29% off, and misses). The 20 prefactors of desorption were 1.5 decades off, mostly too high, which only just passes, but is no better than guessing one value for all. The 16 free-energy barriers to a first reaction on metals were 26% off, mostly too low, which misses (rev-vdW-DF2 was 26% off, mostly too low, and misses). The 14 free-energy barriers to a layer's decomposition on metals were 51% off, mostly too high, which misses, and is no better than guessing one value for all (rev-vdW-DF2 was 50% off, and misses). The worst was four times too high, in a perfect layer that left its fragments no free site, and 3 more layers gave no value. The 10 chances that a precursor reacts at a collision were 4.2 decades off, too high in 8, which misses, and is no better than guessing one value for all (rev-vdW-DF2 was 4.0 decades off, too high in 8, and misses). About half of those references are our estimates from the dose that saturates a face, whereas the calculation is for its best site. The 12 chances that H₂ or CH₄ reacts at a collision with a metal were 1.6 decades off, too high in 12, which passes (rev-vdW-DF2 was 1.0 decades off, too high in 10, and passes). The 43 full layers' densities were 27% off, which misses. On metals the outcome was right for 42 of 43 molecules that react on heating, and 18 of 27 that leave whole, which misses. Another 5 of its slowest cases hadn't ended. No rate was checked for a precursor of Mo, Ru or Hf, on a native oxide, or for any precursor on a layer. The Si₃N₄ slab isn't in its lowest form. The values here count from the slab as it was prepared, unless they say otherwise.", "definitions": "Energies are electronic ones, in eV, with no zero-point term. A binding energy, a top and a reaction energy count from the surface and the molecule apart, and are negative where they lie lower. A reaction's top is its highest saddle, or what stands in for one, and its products may lie higher still. Its barrier is that top above the whole molecule's bound state, as it's given. No barrier was searched between that state and the gas or a path's start, so the desorption barrier is taken as the binding's size. A reaction's values are those of the site where its path was followed, and its product may lie lower at another. A table of the fastest reaction's rates takes each method's own fastest at each temperature. But on a layer each reaction's way in from the gas was followed too, and gives the top where it's the harder step. A layer's loss counts from the intact layer, with any co-reactant apart. It's that of one of the better-held molecules, so a weaker one may go sooner, and the last ones later. A method that has no value for it is given r²SCAN+rVV10's in the fates. Those and the uptakes are a freshly dosed layer's, before any co-reactant. A star marks what is bound to the surface, and ·H a molecule or ligand that has taken up a hydrogen.", "rates": {"about": "Rates are by transition-state theory, from each named method's energies on r²SCAN+rVV10's structures, with a value for each temperature. The spread is the range of the methods' logarithms. rev-vdW-DF2 and optB88-vdW are close kin, so their agreement shows little. Gases are ideal, with their translation, rigid rotation, symmetry number and spin. Calculated vibrations are r²SCAN+rVV10's harmonic ones, of the whole molecule and of the surface's light atoms that it engages. A small imaginary one counts as real, and any under 50 cm⁻¹ is raised to that. Estimated vibrations come from a rule of ours, which turns a gas's rigid motions into soft vibrations and is fitted to calculated ones, so their prefactors are only typical ones. On 919 calculated states, most of them outside that fit, it misses the free energy's thermal part by 12% on average (about 13-fold in a rate at 280 °C), and by far more with bulky ligands, so it's shifted to match a like calculated state where there is one. For a bulky precursor that is bonded or reacting on an insulator's layer, that shift instead comes from fits of ours to how tightly its structure is held, made on about 4,000 calculated states. With each face left out in turn, they miss those states' thermal part by 5% on average (about threefold in a rate at 250 °C). They're less sure in the most crowded states, and at a top that is no saddle. On a conductor's layer the same fits are used, and are less sure, since they were made on insulators. They're corrected there by half of their mean miss on the clean face, for that precursor or else for others. Every site is taken to cover 0.2 nm², to match the calculated one, to ignore its neighbours and to trap each molecule that strikes it while it's empty. Desorption follows from that by detailed balance. “At once” marks a constant over kT/h, about 10¹³ s⁻¹, where this theory fails and no spread is given. A reaction's rate is how fast an unreacted site is converted for good, if that were its only reaction. A product can fall back until its by-product leaves, or until a further step uses it up, which is assumed to take a second. Only the time that a site spends unreacted is counted, so a rate can exceed that step's. A layer's group that leaves as a molecule counts as lost only once it's in the gas. An H atom that splits off an arriving molecule on a metal is assumed not to return. The rate includes the wait for a molecule, so it can't exceed the collisions, and methods that all reach that limit may still differ on the barrier. Tunnelling, other conformers and a weakly bound molecule's free gliding are left out, so the spread isn't the whole error. These are single steps on an ideal face, and not rates of growth.", "celsius": [150, 250, 350], "pressures_Pa": {"precursor": 10, "inhibitor": 100, "co-reactant": 100}}, "surfaces": {"TiN(100)": {"is": "bare TiN(100)", "work_function_eV": {"r²SCAN+rVV10": 2.79}}, "Si₃N₄": {"is": "amorphous Si₃N₄ with 4.3 NH₂ and 4.3 NH per nm²", "note": "This is one patch of 1.2 nm² of one glass, whose sites differ from each other and from other patches'. Its top has tetrahedra that share an edge, which may be unusually reactive.", "slab's_band_edges_from_the_vacuum_eV": {"r²SCAN+rVV10": {"highest_filled": -4.53, "lowest_empty": -0.76}, "HSE06-D3(BJ)": {"highest_filled": -5.15, "lowest_empty": -0.75}}}}, "precursor_on_the_clean_surfaces": {"TiN(100)": {"cell": "1.16 nm², 104 atoms before the gas, 3×3 k-points and 510 eV", "doubts": ["Some of these results are doubtful; see the notes after them."], "whole_molecule": {"held_by": "no bond or hydrogen bond, going by distances", "shortest_distances_Å": {"its C to the face's Ti": 2.78}, "bader_charge_of_the_bound_molecule_e": -0.08, "binding_energy_eV": {"r²SCAN+rVV10": -1.09, "rev-vdW-DF2": -0.86, "optB88-vdW": -1.1, "spread": "0.24 eV (22%)"}, "vibrations": "calculated", "desorption": {"log10_prefactor_per_second_at_250_C": 17.9, "log10_rate_constant_per_second": {"r²SCAN+rVV10": [5.9, 8.2, 9.8], "rev-vdW-DF2": [8.6, 10.4, 11.6], "optB88-vdW": [5.8, 8.2, 9.7], "spread": [2.8, 2.2, 1.9]}}}, "fastest_reaction_by_r²SCAN+rVV10_at_250_C": {"equation": "Ru(EtCp)₂ → C₁₄H₁₇Ru* + H*, by C–H scission, on the face's metal atoms", "doubts": ["Some of these results are doubtful; see the notes after them."], "sort": "scission of one of its C–H bonds on the face's metal atoms", "lengths_at_its_top_Å": {"C–H, parting": 2.07}, "bader_charge_of_the_gas's_atoms_at_its_end_e": -1.14, "reaction_energy_eV": {"r²SCAN+rVV10": -0.68, "rev-vdW-DF2": -0.2, "optB88-vdW": -0.58, "spread": "0.48 eV (71%)"}, "vibrations": "calculated", "log10_prefactor_per_second_at_250_C": 13.2, "notes_on_the_results": {"doubts": ["By r²SCAN+rVV10 at 250 °C its H could return within a second, so its rate holds only if that H is carried off.", "On its path the molecule comes near its periodic image, so the values include that contact.", "Its reaction energy is that of a lower form of the product, to which no way was calculated."]}}, "other_reactions": [{"equation": "Ru(EtCp)₂ → C₁₄H₁₇Ru* + H*, by C–H scission, with the H going to the face's N", "doubts": ["Some of these results are doubtful; see the notes after them."], "r²SCAN+rVV10": {"reaction_energy_eV": -0.38}, "notes_on_the_results": {"doubts": ["At 250 °C its product mostly falls back.", "On its path the molecule comes near its periodic image, so the values include that contact."]}}, {"equation": "Ru(EtCp)₂ → Ru(EtCp)* + EtCp*", "r²SCAN+rVV10": {"reaction_energy_eV": -1.98}}], "notes_on_the_results": {"doubts": ["The program warned of the electronic state or energy of the bound molecule (density in vacuum)."]}}, "Si₃N₄": {"cell": "1.16 nm², 105 atoms before the gas, 1×1 k-points and 510 eV", "doubts": ["Some of these results are doubtful; see the notes after them."], "whole_molecule": {"held_by": "no bond or hydrogen bond, going by distances", "shortest_distances_Å": {"its H to the face's Si": 2.65}, "bader_charge_of_the_bound_molecule_e": -0.01, "binding_energy_eV": {"r²SCAN+rVV10": -0.91, "rev-vdW-DF2": -0.8, "optB88-vdW": -1.08, "HSE06-D3(BJ)": -1.05, "ωB97M-V": -1.04, "spread": "0.28 eV (31%)"}, "vibrations": "calculated", "desorption": {"log10_prefactor_per_second_at_250_C": 17.6, "log10_rate_constant_per_second": {"r²SCAN+rVV10": [8.0, 9.8, 11.0], "rev-vdW-DF2": [9.3, 10.9, 12.0], "optB88-vdW": [6.0, 8.2, 9.7], "HSE06-D3(BJ)": [6.3, 8.5, 9.9], "ωB97M-V": [6.5, 8.6, 10.0], "spread": [3.3, 2.7, 2.3]}}}, "fastest_reaction_by_r²SCAN+rVV10_at_250_C": {"equation": "N–H* + Ru(EtCp)₂ → N–Ru(EtCp)* + EtCpH", "doubts": ["Some of these results are doubtful; see the notes after them."], "sort": "exchange of its EtCp with the face's N–H", "lengths_at_its_top_Å": {"N–H, parting": 1.43, "H–C, forming": 1.29, "Ru–N, forming": 2.11}, "reaction_energy_with_the_by_product_in_the_gas_eV": {"r²SCAN+rVV10": 1.74, "rev-vdW-DF2": 1.67, "optB88-vdW": 1.47, "HSE06-D3(BJ)": 1.69, "ωB97M-V": 1.82, "spread": "0.35 eV (20%)"}, "desorption_barrier_of_the_by_product_eV": {"r²SCAN+rVV10": 0.66, "rev-vdW-DF2": 0.56, "optB88-vdW": 0.74, "HSE06-D3(BJ)": 0.54, "ωB97M-V": 0.48, "spread": "0.26 eV (39%)"}, "vibrations": "calculated", "log10_prefactor_per_second_at_250_C": 12.3, "notes_on_the_results": {"doubts": ["A stretch of its way has no located saddle, and a higher one may lie there.", "A path with a saddle 0.18 eV lower was passed over, for its poorer product or its other stages."]}}, "notes_on_the_results": {"doubts": ["The bound molecule comes within 2.7 Å of its periodic image, so its energy includes that contact."]}}}, "inhibitor_on_the_clean_surfaces": {"TiN(100)": {"cell": "1.16 nm², 104 atoms before the gas, 3×3 k-points and 540 eV", "whole_molecule": {"held_by": "1 bond between its O and the face's Ti and 1 hydrogen bond between its H and the face's N", "shortest_distances_Å": {"its O to the face's Ti": 2.18, "its H to the face's N": 1.5}, "its_most_stretched_bond": "O–H, by 12%", "bader_charge_of_the_bound_molecule_e": -0.13, "binding_energy_eV": {"r²SCAN+rVV10": -1.17, "rev-vdW-DF2": -1.0, "optB88-vdW": -1.07, "spread": "0.17 eV (15%)"}, "vibrations": "calculated", "desorption": {"log10_prefactor_per_second_at_250_C": 17.1, "log10_rate_constant_per_second": {"r²SCAN+rVV10": [3.4, 6.1, 7.8], "rev-vdW-DF2": [5.4, 7.7, 9.2], "optB88-vdW": [4.7, 7.1, 8.7], "spread": [2.0, 1.6, 1.4]}}}, "fastest_reaction_by_r²SCAN+rVV10_at_250_C": {"equation": "HCOOH → O₂CH* + H*, by O–H scission, with the H going to the face's N", "sort": "scission of its O–H bond at the face's N", "lengths_at_its_top_Å": {"O–H, parting": 1.12, "H–N, forming": 1.43}, "bader_charge_of_the_gas's_atoms_at_its_end_e": -0.42, "vibrations": "calculated", "log10_prefactor_per_second_at_250_C": 12.7}, "other_reactions": [{"equation": "HCOOH → CHO₂* + H*, by C–H scission, on the face's metal atoms", "doubts": ["Some of these results are doubtful; see the notes after them."], "notes_on_the_results": {"doubts": ["Its top has no imaginary vibration among the atoms that were moved, so it's very flat, or needs more of the face to move.", "Its reaction energy is that of a lower form of the product, to which no way was calculated."]}}]}, "Si₃N₄": {"cell": "1.16 nm², 105 atoms before the gas, 1×1 k-points and 540 eV", "whole_molecule": {"held_by": "1 hydrogen bond between its H and the face's N and 1 hydrogen bond between its O and the face's H", "shortest_distances_Å": {"its H to the face's N": 1.51, "its O to the face's H": 1.86}, "its_most_stretched_bond": "O–H, by 10%", "bader_charge_of_the_bound_molecule_e": -0.11, "binding_energy_eV": {"r²SCAN+rVV10": -1.02, "rev-vdW-DF2": -0.95, "optB88-vdW": -1.01, "HSE06-D3(BJ)": -1.04, "ωB97M-V": -0.91, "spread": "0.13 eV (13%)"}, "vibrations": "calculated", "desorption": {"log10_prefactor_per_second_at_250_C": 17.5, "log10_rate_constant_per_second": {"r²SCAN+rVV10": [6.1, 8.3, 9.7], "rev-vdW-DF2": [7.0, 9.0, 10.4], "optB88-vdW": [6.2, 8.4, 9.8], "HSE06-D3(BJ)": [5.9, 8.1, 9.6], "ωB97M-V": [7.5, 9.4, 10.7], "spread": [1.6, 1.3, 1.1]}}}, "fastest_reaction_by_r²SCAN+rVV10_at_250_C": {"equation": "NH₂* + HCOOH → O₂CH* + NH₃", "sort": "condensation of its O–H with the face's N–H group", "lengths_at_its_top_Å": {"O–H, parting": 2.72, "H–N, forming": 1.01, "Si–O, forming": 1.72}, "reaction_energy_with_the_by_product_in_the_gas_eV": {"r²SCAN+rVV10": -0.45, "rev-vdW-DF2": -0.41, "optB88-vdW": -0.47, "HSE06-D3(BJ)": -0.42, "ωB97M-V": -0.44, "spread": "0.06 eV (13%)"}, "desorption_barrier_of_the_by_product_eV": {"r²SCAN+rVV10": 0.31, "rev-vdW-DF2": 0.27, "optB88-vdW": 0.32, "HSE06-D3(BJ)": 0.28, "ωB97M-V": 0.3, "spread": "0.05 eV (16%)"}, "vibrations": "calculated", "log10_prefactor_per_second_at_250_C": 13.5}, "other_reactions": [{"equation": "HCOOH → O₂CH* + H*, by O–H scission, opening one of the face's Si–N bonds", "doubts": ["Some of these results are doubtful; see the notes after them."], "notes_on_the_results": {"doubts": ["At 250 °C its product mostly falls back.", "Its saddle is very loose, or another motion's."]}}]}}, "inhibitor_layers": {"TiN(100)": {"form": "a layer of CHO₂ from HCOOH, held by O–Ti bonds (HCOOH → CHO₂* + ½ H₂)", "doubts": ["Some of these results are doubtful; see the notes after them."], "molecules_in_the_cell": 10, "molecules_per_nm2": 5.6, "height_Å": 3.7, "bonds_to_the_face": {"O–Ti": {"for_each_molecule": 2.0, "mean_Å": 2.06}}, "share_of_the_face_hidden_from_above": 0.81, "widest_opening_from_above_Å": 1.7, "widest_opening_with_one_missing_Å": 2.9, "energy_of_adding_the_first_eV": {"r²SCAN+rVV10": -2.55, "rev-vdW-DF2": -2.24, "optB88-vdW": -2.39, "spread": "0.31 eV (12%)"}, "loss_by_heat": {"equation": "CHO₂* → H* + CO₂", "doubts": ["Some of these results are doubtful; see the notes after them."], "note": "In r²SCAN+rVV10 its top is crossed far faster than this, and the rate is set by the escape of what leaves.", "reaction_energy_with_the_by_product_adsorbed_eV": {"r²SCAN+rVV10": 2.14, "rev-vdW-DF2": 2.05, "optB88-vdW": 2.04, "spread": "0.10 eV (5%)"}, "reaction_energy_with_the_by_product_in_the_gas_eV": {"r²SCAN+rVV10": 2.91, "rev-vdW-DF2": 2.7, "optB88-vdW": 2.79, "spread": "0.21 eV (7%)"}, "vibrations": "calculated", "log10_rate_per_molecule_per_second": {"r²SCAN+rVV10": [-15.4, -9.2, -5.0], "rev-vdW-DF2": [-12.8, -7.1, -3.2], "optB88-vdW": [-13.9, -8.0, -4.0], "spread": [2.6, 2.1, 1.8]}, "notes_on_the_results": {"doubts": ["A stretch of its way has no located saddle, and a higher one may lie there."]}}, "loss_by_H₂": {"equation": "CHO₂* + H₂ → HCOOH + H*", "doubts": ["Some of these results are doubtful; see the notes after them."], "note": "In r²SCAN+rVV10 its top is crossed far faster than this, and the rate is set by the escape of what leaves.", "reaction_energy_with_the_by_product_adsorbed_eV": {"r²SCAN+rVV10": 1.64, "rev-vdW-DF2": 1.64, "optB88-vdW": 1.67, "spread": "0.03 eV (2%)"}, "reaction_energy_with_the_by_product_in_the_gas_eV": {"r²SCAN+rVV10": 2.87, "rev-vdW-DF2": 2.7, "optB88-vdW": 2.84, "spread": "0.17 eV (6%)"}, "vibrations": "calculated", "log10_rate_per_molecule_per_second": {"r²SCAN+rVV10": [-25.9, -19.3, -14.8], "rev-vdW-DF2": [-23.9, -17.7, -13.5], "optB88-vdW": [-25.6, -19.0, -14.6], "spread": [2.0, 1.6, 1.3]}, "notes_on_the_results": {"doubts": ["A stretch of its way has no located saddle, and a higher one may lie there."]}}, "notes_on_the_results": {"doubts": ["The program warned of the cell with 1 molecule (density in vacuum).", "The program warned of the cell with 2 molecules (density in vacuum).", "The program warned of the cell with 3 molecules (density in vacuum).", "The program warned of the cell with 4 molecules (density in vacuum).", "The program warned of the cell with 6 molecules (density in vacuum).", "The program warned of the cell with 7 molecules (density in vacuum).", "The program warned of the cell with 8 molecules (density in vacuum).", "The program warned of the cell with 9 molecules (density in vacuum).", "The program warned of the cell with 10 molecules (density in vacuum).", "The program warned of the cell with 11 molecules (density in vacuum).", "The program warned of the layer with a hole (density in vacuum)."]}}, "Si₃N₄": {"form": "a layer of CHO₂ from HCOOH, held by O–Si bonds, in place of some of the face's NH₂ (HCOOH + NH₂* → CHO₂* + NH₃)", "molecules_in_the_cell": 5, "molecules_per_nm2": 4.3, "height_Å": 1.8, "bonds_to_the_face": {"O–Si": {"for_each_molecule": 1.0, "mean_Å": 1.68}}, "hydrogen_bonds": {"the face's N–H to its O": {"for_each_molecule": 0.4, "mean_Å": 2.24}}, "share_of_the_face_hidden_from_above": 0.56, "widest_opening_from_above_Å": 4.6, "widest_opening_with_one_missing_Å": 4.5, "face's_protons_left_in_the_cell": {"N–H": 5}, "energy_of_adding_the_first_eV": {"r²SCAN+rVV10": -0.73, "rev-vdW-DF2": -0.67, "optB88-vdW": -0.75, "HSE06-D3(BJ)": -0.67, "ωB97M-V": -0.74, "spread": "0.08 eV (11%)"}, "loss_by_heat": {"equation": "CHO₂* + H* → HCOOH", "doubts": ["Some of these results are doubtful; see the notes after them."], "reaction_energy_with_the_by_product_in_the_gas_eV": {"r²SCAN+rVV10": 3.9, "rev-vdW-DF2": 3.62, "optB88-vdW": 3.76, "HSE06-D3(BJ)": 3.88, "ωB97M-V": 3.97, "spread": "0.35 eV (9%)"}, "vibrations": "calculated", "log10_rate_per_molecule_per_second": {"r²SCAN+rVV10": [-28.0, -19.3, -13.4], "rev-vdW-DF2": [-24.7, -16.7, -11.2], "optB88-vdW": [-26.4, -18.0, -12.4], "HSE06-D3(BJ)": [-27.8, -19.2, -13.3], "ωB97M-V": [-28.8, -20.0, -14.0], "spread": [4.1, 3.3, 2.8]}, "notes_on_the_results": {"doubts": ["Its energy rises all the way to its products, with no transition state.", "The layer is crowded, in that its weakest molecule gains 0.3 eV less than a lone one in r²SCAN+rVV10. Any one molecule's loss can relieve that, so a fast loss may only thin the layer."]}}, "loss_by_H₂": {"equation": "CHO₂* + H₂ → HCOOH + H*", "doubts": ["Some of these results are doubtful; see the notes after them."], "reaction_energy_with_the_by_product_in_the_gas_eV": {"r²SCAN+rVV10": 1.04, "rev-vdW-DF2": 0.92, "optB88-vdW": 1.04, "HSE06-D3(BJ)": 0.92, "ωB97M-V": 1.03, "spread": "0.12 eV (12%)"}, "vibrations": "calculated", "log10_rate_per_molecule_per_second": {"r²SCAN+rVV10": [-19.8, -15.4, -12.4], "rev-vdW-DF2": [-19.2, -14.9, -12.0], "optB88-vdW": [-20.1, -15.6, -12.5], "HSE06-D3(BJ)": [-19.6, -15.2, -12.2], "ωB97M-V": [-22.3, -17.4, -14.0], "spread": [3.1, 2.5, 2.0]}, "notes_on_the_results": {"doubts": ["The layer is crowded, in that its weakest molecule gains 0.3 eV less than a lone one in r²SCAN+rVV10. Any one molecule's loss can relieve that, so a fast loss may only thin the layer."]}}}}, "precursor_on_a_full_layer": {"TiN(100)": {"cell": "1.78 nm², with 200 atoms in the slab and its layer, 2×2 k-points and a cutoff of 540 eV", "not_searched": ["The clean face's reaction Ru(EtCp)₂ → Ru(EtCp)* + EtCp* wasn't searched here.", "The clean face's reaction Ru(EtCp)₂ → C₁₄H₁₇Ru* + H*, by C–H scission, with the H going to the face's N wasn't searched here.", "The products of scission of one of its C–H bonds on the face's metal atoms didn't keep their bonds as DFT relaxed them."], "whole_molecule": {"held_by": "no bond or hydrogen bond, going by distances", "shortest_distances_Å": {"its Ru to an inhibitor's H": 2.95}, "height_of_its_Ru_above_the_undisturbed_layer's_highest_heavy_atom_Å": 3.5, "bader_charge_of_the_bound_molecule_e": 0.03, "binding_energy_eV": {"r²SCAN+rVV10": -0.85, "rev-vdW-DF2": -0.71, "optB88-vdW": -1.01, "spread": "0.30 eV (35%)"}, "vibrations": "estimated", "desorption": {"log10_prefactor_per_second_at_250_C": 18.2, "log10_rate_constant_per_second": {"r²SCAN+rVV10": [9.5, 11.2, 12.3], "rev-vdW-DF2": [11.1, 12.5, "at once"], "optB88-vdW": [7.6, 9.6, 11.0], "spread": [3.5, 2.9, null]}}}}, "Si₃N₄": {"cell": "1.16 nm², with 110 atoms in the slab and its layer, 1×1 k-points and a cutoff of 540 eV", "whole_molecule": {"held_by": "no bond or hydrogen bond, going by distances", "shortest_distances_Å": {"its H to the face's Si": 2.98}, "height_of_its_Ru_above_the_undisturbed_layer's_highest_heavy_atom_Å": 1.4, "bader_charge_of_the_bound_molecule_e": 0.03, "binding_energy_eV": {"r²SCAN+rVV10": -1.1, "rev-vdW-DF2": -0.98, "optB88-vdW": -1.32, "HSE06-D3(BJ)": -1.17, "ωB97M-V": -1.24, "spread": "0.34 eV (31%)"}, "vibrations": "estimated", "desorption": {"log10_prefactor_per_second_at_250_C": 18.2, "log10_rate_constant_per_second": {"r²SCAN+rVV10": [6.5, 8.8, 10.3], "rev-vdW-DF2": [7.9, 9.9, 11.2], "optB88-vdW": [3.9, 6.6, 8.5], "HSE06-D3(BJ)": [5.6, 8.1, 9.7], "ωB97M-V": [4.8, 7.4, 9.1], "spread": [4.0, 3.3, 2.7]}}}, "fastest_reaction_by_r²SCAN+rVV10_at_250_C": {"equation": "N–H* + Ru(EtCp)₂ → N–Ru(EtCp)* + EtCpH", "sort": "exchange of its EtCp with the face's N–H", "lengths_at_its_top_Å": {"N–H, parting": 1.48, "H–C, forming": 2.61, "Ru–N, forming": 2.15}, "reaction_energy_with_the_by_product_in_the_gas_eV": {"r²SCAN+rVV10": 2.3, "rev-vdW-DF2": 2.17, "optB88-vdW": 1.87, "HSE06-D3(BJ)": 2.24, "ωB97M-V": 2.36, "spread": "0.49 eV (21%)"}, "desorption_barrier_of_the_by_product_eV": {"r²SCAN+rVV10": 1.44, "rev-vdW-DF2": 1.29, "optB88-vdW": 1.47, "HSE06-D3(BJ)": 1.25, "ωB97M-V": 1.39, "spread": "0.22 eV (15%)"}, "vibrations": "estimated", "log10_prefactor_per_second_at_250_C": 13.9}}}, "precursor_on_a_layer_with_one_molecule_missing": {"TiN(100)": {"cell": "1.78 nm², with 196 atoms in the slab and its layer, 2×2 k-points and a cutoff of 540 eV", "whole_molecule": {"held_by": "no bond or hydrogen bond, going by distances", "shortest_distances_Å": {"its H to the face's Ti": 2.59}, "height_of_its_Ru_above_the_undisturbed_layer's_highest_heavy_atom_Å": 2.5, "bader_charge_of_the_bound_molecule_e": 0.05, "binding_energy_eV": {"r²SCAN+rVV10": -0.97, "rev-vdW-DF2": -0.77, "optB88-vdW": -1.09, "spread": "0.32 eV (33%)"}, "vibrations": "estimated", "desorption": {"log10_prefactor_per_second_at_250_C": 18.2, "log10_rate_constant_per_second": {"r²SCAN+rVV10": [8.0, 9.9, 11.3], "rev-vdW-DF2": [10.4, 11.9, 12.9], "optB88-vdW": [6.6, 8.9, 10.4], "spread": [3.8, 3.0, 2.5]}}}, "reactions": "The clean face's reaction Ru(EtCp)₂ → Ru(EtCp)* + EtCp* wasn't searched here. The clean face's reaction Ru(EtCp)₂ → C₁₄H₁₇Ru* + H*, by C–H scission, with the H going to the face's N wasn't searched here. The products of scission of one of its C–H bonds on the face's metal atoms didn't keep their bonds as DFT relaxed them. The products of an attack at the O that anchors the inhibitor, with a ligand going to the face's Ti didn't keep their bonds as DFT relaxed them."}}, "comparison": {"about": "These are calculated steps on ideal slabs, and no forecast of whether or where a film grows, even where the methods agree. A rule that we built on such steps called 22 of 50 published cases of selective deposition rightly (44%), where always saying “no selectivity” gets 25. What follows comes from the same states as the rates above. The precursor's uptake is how often an empty site gains it for at least a second. Where the bound molecule stays that long, every collision is assumed to count, less any that a calculated saddle before that state turns back. Otherwise it's the collisions times the chance of its likeliest reaction that leaves its central atom there. It has a range where a product can fall back or carry that atom off, or where the whole molecule, if it ignored its neighbours, would fill most sites but leaves within a second, as the further step that uses that state up takes a second or no time. Where r²SCAN+rVV10 has a by-product leave within that second, its calculated exit is the further step, and gives no range. By our own criterion the inhibitor stays where a lone molecule takes the layer's form within 100 s at 100 Pa, and then can't return to the gas within a second. A form that loses an H to a metal, or an acidic one to a bare metallic nitride's N or a metal's adsorbed O (whose hop to the metal is assumed), stays instead unless it's over 0.2 eV uphill in free energy, with that H adsorbed or gone as H₂ at 0.1 Pa, and always where we lack the H's energy. The layer is then taken to be complete, unless heat removes one of its molecules, or takes one over the top of a scission on a metal (other than a β hydrogen's), within a second, which may only thin it, and the precursor then has no rate. Nor has it where a form that wouldn't last crosses such a top, or loses one of two fragments other than H, sooner than it returns to the gas. Otherwise, where no form stays the surface is taken to be clean, though a few molecules may still break there, and where only another form does, whose layer wasn't calculated, the precursor has no rate. A layer is full by our own cut-off on what a further molecule gains, and a missing molecule's site is as it was before the inhibitor came. Further bonds, cross-links and reactions of a molecule's leftover ligands are left out, and only a few sorts of loss were searched. A form that has given off a by-product is assumed not to return, though on a hydroxylated oxide it might, by taking a neighbouring OH's proton.", "the_inhibitor's_fate": {"TiN(100)": {"r²SCAN+rVV10": ["stays", "stays", "stays"], "rev-vdW-DF2": ["stays", "stays", "stays"], "optB88-vdW": ["stays", "stays", "stays"]}, "Si₃N₄": {"r²SCAN+rVV10": ["stays", "stays", "stays"], "rev-vdW-DF2": ["stays", "stays", "stays"], "optB88-vdW": ["stays", "stays", "stays"], "HSE06-D3(BJ)": ["stays", "stays", "stays"], "ωB97M-V": ["stays", "stays", "stays"]}}, "log10_of_the_precursor's_uptake_on_TiN(100)_over_that_on_Si₃N₄": {"without the inhibitor": {"r²SCAN+rVV10": ["16.6 to 21.8", "13.5 to 17.7", "11.4 to 15.0"], "rev-vdW-DF2": ["14.8 to 18.7", "12.1 to 15.2", "10.2 to 12.9"], "optB88-vdW": ["14.2 to 17.1", "11.6 to 13.9", "9.8 to 11.8"], "spread": [4.7, 3.8, 3.2]}}, "at_250_C": {"the inhibitor": "By r²SCAN+rVV10, on TiN(100) the inhibitor stays, and on Si₃N₄ it stays. On TiN(100) the layer's form lasts only if the H that it loses is carried off.", "without the inhibitor": "By r²SCAN+rVV10, on TiN(100) the precursor is taken up by reacting (Ru(EtCp)₂ → C₁₄H₁₇Ru* + H*, by C–H scission, on the face's metal atoms), at about 10^-3 s⁻¹, or at about 10^1 s⁻¹ if the product of another path (Ru(EtCp)₂ → C₁₄H₁₇Ru* + H*, by C–H scission, with the H going to the face's N), which can fall back, is used up at once. On TiN(100) that holds only if the H that it loses doesn't return. On Si₃N₄ the precursor is taken up by reacting (N–H* + Ru(EtCp)₂ → N–Ru(EtCp)* + EtCpH), at under 10^-10 s⁻¹. On Si₃N₄ part of that reaction's way has no calculated top, so the rate may be too high. On Si₃N₄ that reaction may have an easier way than the one that is given, so the rate may be too low. Its calculated uptake is at least tenfold faster on TiN(100) by all 3 methods."}}, "run_times": {"about": "Measured hours of all the calculations that this pair draws on, most of which other records share. A card is a GPU.", "programs": ["dft", "dft", "PET-MAD-S 1.6.0", "dft-python", "simple-dftd3 1.7"], "r²SCAN+rVV10": {"core_hours": 1597.71, "card_hours": 0.33}, "rev-vdW-DF2": {"core_hours": 155.35}, "optB88-vdW": {"core_hours": 157.94}, "HSE06-D3(BJ)": {"core_hours": 51.29, "card_hours": 0.09}, "ωB97M-V": {"core_hours": 123.1, "card_hours": 0.17}, "searches, and other runs": {"core_hours": 794.42, "card_hours": 0.26}}}